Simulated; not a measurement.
{"formula": "Ti6OS2", "space_group": "C2/m", "property": "relaxed structure and formation energy", "method": {"name": "r²SCAN", "program": "dft", "known_error": "On compounds other than oxides and halides in our tests, it missed measured formation enthalpies by 0.06 eV per atom and volumes by 1.6% on average. Its competing phases and elements may have used any of our builds. Put on one zero, their energies agreed within 0.13 meV per atom in nine of ten, but about one magnetic run in fifty ended in another state."}, "notes": ["A learned potential took the relaxation's first steps, and DFT finished it. No distortion of lower symmetry was looked for, except any that an order of spins or orbitals brings, so the crystal may be unstable against one.", "The hull is built from a list of measured and predicted phases of these elements, in the same method. Most of those were relaxed by a learned potential and then loosely by DFT, which in a few left the potential's cell as it was.", "In our tests the cohesive energies of 22 transition metals missed by 0.4 eV per atom on average, and a compound carries its elements' errors in proportion.", "The states at the Fermi level are averaged over about 0.1 eV.", "A label such as Ti1 counts that element's sites, in the structure's order.", "The formation energy is relative to ω-Ti (lower in r²SCAN than its usual form), O₂ molecules and orthorhombic S₈.", "Our list of phases has no other structure of this formula, so none was compared."], "structure": {"cell": {"a": 10.08, "b": 3.226, "c": 7.5, "beta": 91.87}, "sites": [["Ti", "4i", 0.0541, 0, 0.7356], ["Ti", "4i", 0.3553, 0, 0.5646], ["Ti", "4i", 0.3609, 0, 0.9476], ["O", "2a", 0, 0, 0], ["S", "4i", 0.259, 0, 0.2489]], "relaxed_in": "r²SCAN", "before_relaxation": {"source": "a calculated one from the Alexandria database", "space_group": "C2/m", "cell": {"a": 10.115, "b": 3.239, "c": 7.534, "beta": 91.87}, "sites": [["Ti", "4i", 0.055, 0, 0.7353], ["Ti", "4i", 0.3558, 0, 0.5643], ["Ti", "4i", 0.3617, 0, 0.9481], ["O", "2a", 0, 0, 0], ["S", "4i", 0.2581, 0, 0.2491]]}}, "values": {"formation_energy_eV_per_atom": -1.406, "energy_above_hull_meV_per_atom": 63, "cohesive_energy_eV_per_atom": 5.5, "band_gap_eV": 0.0, "states_at_fermi_level_per_eV_per_atom": 0.44, "unenhanced_sommerfeld_coefficient_mJ_per_K2_per_mol_of_atoms": 1.04, "density_g_per_cm3": 5.0, "volume_Å3_per_atom": 13.54, "magnetic_order": "none", "dimensions_of_bonding": 3, "is_polar": false, "nearest_neighbours_Å": {"Ti–O": 2.07, "Ti–S": 2.45}, "neighbours": {"Ti1": "1 O at 2.07 Å, 2 S at 2.48 Å and 12 Ti at 2.85 to 3.43 Å [1 more S at 3.16 Å]", "Ti2": "3 S (2 at 2.45 and 1 at 2.53 Å) and 11 Ti at 2.81 to 3.33 Å", "Ti3": "2 O at 2.16 Å (96° apart), 3 S (2 at 2.47 and 1 at 2.51 Å) and 11 Ti at 2.87 to 3.43 Å", "O": "6 Ti (2 at 2.07 and 4 at 2.16 Å) [OTi₆ octahedron, angles 84 to 96°]", "S": "8 Ti at 2.45 to 2.53 Å"}, "lowest_mixture_of_other_formulas": [{"formula": "Ti2S", "space_group": "Pnnm", "share_of_atoms": 0.667, "formation_energy_eV_per_atom": -1.209, "structure_is_from": "the Materials Project"}, {"formula": "Ti2O", "space_group": "Pnnm", "share_of_atoms": 0.333, "formation_energy_eV_per_atom": -1.986, "structure_is_by_analogy": true}], "energy_above_that_mixture_meV_per_atom": 63}, "notes_on_the_results": {"notes": ["Through its 1 O and 2 S, Ti1 shares edges with 4 Ti, and corners with 11 Ti (Ti–S/O–Ti 72 to 180°). Through its 3 S, Ti2 shares edges with 4 Ti, and corners with 13 Ti (Ti–S–Ti 72 to 141°). Through its 2 O and 3 S, Ti3 shares edges with 9 Ti, and corners with 13 Ti (Ti–O/S–Ti 91 to 180°).", "No lower state came from starting with parallel or opposed spins."]}, "run_times": {"relaxation_and_ground_state": ["The learned potential PET-MAD, first guess at the structure, which DFT may not use (9 atoms): 13 s on 4 vCPUs (Intel Xeon).", "r²SCAN single point, 3 runs (9 atoms): from 14 s (320 k-points, light settings) to 29 s (80 k-points, spin-polarised) on 4 vCPUs (Intel Xeon), summing to 61 s.", "r²SCAN single point, 9 runs: from 8 s (9 atoms, 288 k-points, spin-polarised, light settings) to 31 s (18 atoms, 160 k-points, spin-polarised, light settings) on 16 vCPUs (Intel Xeon), summing to 2.9 min.", "r²SCAN relaxation (9 atoms, 324 k-points, 7 steps): 13 s on 16 vCPUs (Intel Xeon).", "r²SCAN single point with band energies (9 atoms, 384 k-points, bands at 501 k-points): 11 s on 16 vCPUs (Intel Xeon).", "Together these used 57 vCPU-minutes."]}}